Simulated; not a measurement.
{"reaction": "HfCpEt3 → HfCpHEt2 + C2H4", "what": "β-Hydride elimination from Et in (cyclopentadienyl)triethylhafnium, in the gas", "ligands": {"Cp": "cyclopentadienyl", "Et": "ethyl"}, "about": "Each species is calculated as one uncharged molecule in vacuum, in its lowest form found, whatever its form in a real solid, liquid or vapour. Molecules are chosen to fill series, and some have never been made.", "series": ["β-Hydride elimination from Et in MCpEt3, in the gas", "β-Hydride elimination from X in HfCpX3, in the gas", "β-Hydride elimination from Et in HfEt3Z, in the gas"], "method": {"program": "The DFT code, in Gaussian basis sets, with all electrons and scalar relativity (X2C).", "structures": "Shapes, conformers and spins were searched with the learned potential OrbMol-v2. The lowest few of each spin were then relaxed in PBE0-D3(BJ), which also gave the harmonic vibrations. That used x2c-TZVPPall on C and H, and the energies' basis on other atoms.", "energies": "Single points on those structures, each with a search for lower electronic states, in x2c-TZVPPall (quadruple zeta from K on) with added diffuse functions, and with no counterpoise correction. Open shells are unrestricted, and so is a singlet where that lowers it. Each species has the spin that is lowest in ωB97M-V, which is the main method. ωB97M(2) is a double hybrid.", "CCSD(T)": "On restricted Hartree–Fock orbitals, in x2c-TZVPPall, plus MP2's change on going to x2c-QZVPPall with added diffuse functions. Hf to Hg instead have cc-pwCVTZ-PP and cc-pwCVQZ-PP, with core potentials. The valence is correlated, with any shells just under it, and the rest is frozen. It isn't extrapolated to a complete basis.", "thermal_terms": "An ideal gas at 1 bar, of rigid rotors with PBE0-D3(BJ)'s unscaled harmonic vibrations. The entropy of modes under about 100 cm⁻¹ is damped by Grimme's formula. Only one conformer counts, so entropies and free energies of floppy molecules are rough. All the methods share these terms, and the spin–orbit shift.", "charges_and_bond_orders": "Intrinsic charges and spin populations come from the DFT code's own form of intrinsic atomic orbitals, and bond orders are Wiberg–Mayer indices in similar orbitals.", "spin_orbit_coupling": "Its shift is that of self-consistent two-component PBE0, in a triple-zeta basis with spin–orbit core potentials on heavy atoms. A light degenerate radical has its first-order lowering instead, and a free F, Cl or Br atom has its hydride's shift plus that lowering (an atom's from the DFT code's built-in PBE atom)."}, "check_against_measurements": "This kind of step is unchecked, as the check had no such case. On 16 measured enthalpies of reductive elimination (of H2, CH4, SiH4 or a halogen, mostly from groups 13 and 14), ωB97M-V is off by a mean of 11 kJ/mol (3.7%), and passes the marks that were set beforehand.", "check_of_the_search": "Of 139 random reactions that were searched again, with 2.5 times the effort and other random starts, 0 of 263 species and 2 of 32 saddles came out over 4 kJ/mol lower. The largest fall in a barrier was 41 kJ/mol (13%). The reaction enthalpies moved by a mean of 0.1 kJ/mol (0.04%). That leaves out 1 whose repeat hadn't ended.", "products_less_reactants": {"enthalpy_at_298_K_kJ_per_mol": {"ωB97M-V": 116.0, "PBE0-D3(BJ)": 126.3, "r²SCAN-D4": 117.6, "ωB97M(2)": 112.7, "CCSD(T)": 111.1}, "agreement": "The 5 values agree on its sign. They span 15 kJ/mol, or 13% of ωB97M-V's.", "its_parts_kJ_per_mol": {"ωB97M-V electronic energy": 130.1, "spin–orbit shift": 0.6, "PBE0-D3(BJ) zero-point energy": -12.9, "heating to 298 K": -1.8}, "PBE0-D3(BJ)_entropy_at_298_K_J_per_mol_K": 131, "ωB97M-V_Gibbs_energy_at_1_bar_kJ_per_mol": {"298 K": 77, "500 K": 47, "700 K": 18}, "D3(BJ)_dispersion's_part_of_PBE0's_value_kJ_per_mol": 12.1}, "barrier": {"path": "One step, in the reactant's spin, in which a hydrogen moves from the ligand's β carbon to the centre, through a four-membered ring. No other mechanism was searched, and one may be faster.", "search": "It's the lowest found in 40 tries with the learned potential OrbMol-v2, refined in ωB97M-V. Only the potential's own saddle, which lies close by, was followed downhill to both sides.", "check_against_measurements": "This reaction counts as unchecked, as the check had too few cases like it. A check on 9 measured activation energies (of β-hydride elimination from alkyls of B, Al and Ga, and of the decay of SiH4, Si2H6 and GeH4) missed its marks, as only 5 gave a saddle in PBE0. With ωB97M-V added for such saddles, 9 of the same cases give one, and ωB97M-V is off by a mean of 10 kJ/mol (6.3%), and most on Si2H6, whose saddle lies under its products. Its changes between like molecules are 83% off, and too few are clear for a verdict.", "notes": ["PBE0-D3(BJ) gave no saddle here that could be followed down to both sides, so for this barrier the structures and vibrations of the saddle and the reactants are ωB97M-V's.", "In enthalpy the saddle lies below the separate products, so parting those takes more than this barrier."], "from_the_separate_reactants_to_the_saddle_without_tunnelling": {"enthalpy_at_298_K_kJ_per_mol": {"ωB97M-V": 109.6, "PBE0-D3(BJ)": 115.3, "r²SCAN-D4": 105.4, "ωB97M(2)": 105.9, "CCSD(T)": 108.2}, "agreement": "The 5 values agree on its sign. They span 10 kJ/mol, or 9% of ωB97M-V's.", "its_parts_kJ_per_mol": {"ωB97M-V electronic energy": 118.1, "spin–orbit shift": 0.6, "ωB97M-V zero-point energy": -3.7, "heating to 298 K": -5.4}, "ωB97M-V_entropy_at_298_K_J_per_mol_K": -42, "ωB97M-V_Gibbs_energy_at_1_bar_kJ_per_mol": {"298 K": 122, "500 K": 128, "700 K": 133}, "D3(BJ)_dispersion's_part_of_PBE0's_value_kJ_per_mol": -5.6}, "saddle_in_ωB97M-V_with_PBE0's_charges_and_orders": {"imaginary_wavenumber_cm⁻¹": 210, "breaking": [{"bond": "C–H", "length_Å": 1.902, "order": 0.22}, {"bond": "Hf–C", "length_Å": 2.543, "order": 0.31}], "forming": [{"bond": "Hf–H", "length_Å": 1.885, "order": 0.58}], "moving_hydrogen's_intrinsic_charge_e": -0.21, "centre's_intrinsic_charge_e": 1.19, "atoms_Å": "Hf 0.000 0.000 0.000; C -0.476 -1.823 -1.673; C -0.335 -0.627 -2.406; C -1.387 0.238 -2.035; C -2.189 -0.432 -1.080; C -1.621 -1.704 -0.854; H 0.179 -2.678 -1.721; H 0.453 -0.399 -3.105; H -1.543 1.237 -2.409; H -3.069 -0.037 -0.601; H -1.980 -2.446 -0.160; C 2.203 -1.442 0.586; C 2.496 -0.415 -0.258; H 1.990 -2.433 0.215; H 0.382 -1.453 1.138; H 2.434 -1.386 1.639; H 2.940 0.499 0.106; H 2.491 -0.562 -1.331; C 0.169 1.096 2.410; C -1.151 0.827 1.683; H 0.354 2.152 2.598; H 1.080 0.784 1.830; H 0.260 0.538 3.339; H -1.799 0.155 2.240; H -1.695 1.746 1.465; C 1.499 2.256 -2.031; C 0.845 2.014 -0.669; H 2.422 1.681 -2.143; H 1.762 3.305 -2.196; H 0.843 1.965 -2.854; H -0.077 2.618 -0.616; H 1.494 2.428 0.111"}}, "rates": {"method": "Transition-state theory for this one path, with no tunnelling or recrossing. It's capped where the step or its reverse would outrun the collisions of hard spheres 5 Å across. It's the forward rate alone, in the high-pressure limit, so a small molecule at a reactor's pressure can be far slower, and a surface far faster. The rates aren't checked against measurements, and an error of 10 kJ/mol changes one 8-fold at 300 °C. The methods share their entropies, whose error can be tenfold too, and isn't in the spread.", "200 °C": {"log10_of_the_rate_per_s": {"ωB97M-V": -1.0, "PBE0-D3(BJ)": -1.7, "r²SCAN-D4": -0.6, "ωB97M(2)": -0.6, "CCSD(T)": -0.9}, "spread_across_methods_in_powers_of_ten": 1.1, "in_ωB97M-V": {"set_by": "the saddle", "ΔH_kJ_per_mol": 108, "log10_of_the_prefactor_of_exp(−ΔH/RT)_per_s": 10.9}}, "300 °C": {"log10_of_the_rate_per_s": {"ωB97M-V": 1.3, "PBE0-D3(BJ)": 0.7, "r²SCAN-D4": 1.6, "ωB97M(2)": 1.6, "CCSD(T)": 1.4}, "spread_across_methods_in_powers_of_ten": 0.9, "in_ωB97M-V": {"set_by": "the saddle", "ΔH_kJ_per_mol": 108, "log10_of_the_prefactor_of_exp(−ΔH/RT)_per_s": 11.1}}, "400 °C": {"log10_of_the_rate_per_s": {"ωB97M-V": 2.9, "PBE0-D3(BJ)": 2.5, "r²SCAN-D4": 3.2, "ωB97M(2)": 3.2, "CCSD(T)": 3.0}, "spread_across_methods_in_powers_of_ten": 0.8, "in_ωB97M-V": {"set_by": "the saddle", "ΔH_kJ_per_mol": 107, "log10_of_the_prefactor_of_exp(−ΔH/RT)_per_s": 11.2}}}, "species": [{"species": "HfCpEt3", "name": "(cyclopentadienyl)triethylhafnium", "formula": "C11H20Hf", "spin": "singlet", "starts_relaxed": {"by the learned potential": 32, "by DFT, until clearly higher": 2}, "in_PBE0-D3(BJ)": {"bonds_to_the_centre": [{"ligand": "Cp", "count": 1, "binds": "by 5 of its 5 possible donor atoms", "distances_Å": {"Hf–C": [2.5, 2.501, 2.502, 2.503, 2.504]}, "sum_of_those_bonds'_orders": 1.19, "ligand's_intrinsic_charge_e": -0.29}, {"ligand": "Et", "count": 3, "distances_Å": {"Hf–C": 2.221}, "bond_order": 0.82, "relaxed_force_constant_N_per_m": 177, "ligand's_intrinsic_charge_e": -0.38}], "angles_degrees": {"C–Hf–C": [104, 105], "C–Hf–Cp": [114]}, "centre's_charge_e": {"intrinsic": 1.43, "Bader": 2.24}, "dipole_moment_D": 0.82, "highest_filled_level_eV": -6.57, "orbital_gap_eV": 5.95, "zero_point_energy_kJ_per_mol": 719.0, "entropy_at_298_K_J_per_mol_K": 558, "strongest_harmonic_infrared_bands_[cm⁻¹,km/mol]": [[401, 85], [823, 180], [3019, 176], [3075, 112], [3094, 102]], "atoms_Å": "Hf 0.000 0.000 0.000; C -0.562 -2.015 -1.375; C -0.614 -0.909 -2.249; C -1.684 -0.083 -1.851; C -2.295 -0.677 -0.725; C -1.602 -1.870 -0.433; H 0.153 -2.822 -1.414; H 0.067 -0.713 -3.064; H -1.970 0.849 -2.314; H -3.133 -0.281 -0.171; H -1.812 -2.537 0.389; C 1.830 -2.261 1.342; C 1.912 -1.052 0.412; H 1.283 -3.087 0.878; H 1.307 -2.022 2.273; H 2.813 -2.650 1.626; H 2.527 -0.267 0.886; H 2.445 -1.313 -0.511; C -1.615 -0.585 2.834; C -0.851 0.432 1.996; H -1.053 -1.515 2.952; H -2.566 -0.849 2.364; H -1.847 -0.224 3.841; H -1.439 1.357 1.891; H 0.062 0.744 2.535; C 1.261 2.119 -2.129; C 0.580 1.997 -0.770; H 2.104 1.428 -2.225; H 1.654 3.122 -2.323; H 0.568 1.886 -2.941; H -0.275 2.684 -0.709; H 1.272 2.338 0.021"}}, {"species": "HfCpHEt2", "name": "(cyclopentadienyl)diethylhydridohafnium", "formula": "C9H16Hf", "spin": "singlet", "starts_relaxed": {"by the learned potential": 32, "by DFT, until clearly higher": 3}, "in_PBE0-D3(BJ)": {"bonds_to_the_centre": [{"ligand": "Cp", "count": 1, "binds": "by 5 of its 5 possible donor atoms", "distances_Å": {"Hf–C": [2.476, 2.477, 2.483, 2.493, 2.506]}, "sum_of_those_bonds'_orders": 1.25, "ligand's_intrinsic_charge_e": -0.26}, {"ligand": "H", "count": 1, "distances_Å": {"Hf–H": 1.862}, "bond_order": 0.78, "relaxed_force_constant_N_per_m": 153, "ligand's_intrinsic_charge_e": -0.32}, {"ligand": "Et", "count": 1, "distances_Å": {"Hf–C": 2.192}, "bond_order": 0.82, "relaxed_force_constant_N_per_m": 205, "ligand's_intrinsic_charge_e": -0.27}, {"ligand": "Et", "count": 1, "distances_Å": {"Hf–C": 2.217}, "bond_order": 0.79, "relaxed_force_constant_N_per_m": 192, "ligand's_intrinsic_charge_e": -0.3}], "angles_degrees": {"C–Hf–C": [104], "C–Hf–Cp": [111, 115], "C–Hf–H": [104, 118], "Cp–Hf–H": [105]}, "centre's_charge_e": {"intrinsic": 1.15, "Bader": 2.14}, "dipole_moment_D": 0.88, "highest_filled_level_eV": -6.59, "orbital_gap_eV": 5.94, "zero_point_energy_kJ_per_mol": 571.9, "entropy_at_298_K_J_per_mol_K": 470, "strongest_harmonic_infrared_bands_[cm⁻¹,km/mol]": [[605, 90], [723, 57], [822, 170], [1626, 270], [2710, 56]], "atoms_Å": "Hf 0.000 0.000 0.000; C 0.804 2.198 0.809; C 1.097 1.263 1.825; C -0.127 0.801 2.357; C -1.176 1.448 1.673; C -0.600 2.303 0.711; H 1.523 2.730 0.206; H 2.080 0.950 2.137; H -0.237 0.067 3.141; H -2.231 1.294 1.832; H -1.143 2.910 0.003; H -1.796 -0.319 -0.375; C 0.430 -0.817 -2.454; C 0.870 0.545 -1.937; H 1.261 -1.501 -2.621; H -0.254 -1.374 -1.749; H -0.184 -0.772 -3.354; H 1.948 0.693 -1.992; H 0.370 1.369 -2.446; C -0.069 -2.482 0.817; C 1.231 -1.714 0.680; H -0.117 -3.401 0.231; H -0.322 -2.714 1.851; H -0.984 -1.912 0.447; H 1.866 -2.110 -0.116; H 1.806 -1.671 1.600"}}, {"species": "C2H4", "name": "ethylene", "formula": "C2H4", "smiles": "C=C", "spin": "singlet"}], "run_times": ["search over shapes, conformers and spins, with the learned potential OrbMol-v2, 3 runs (6 to 32 atoms): 14 to 387 s each on 4 vCPUs (AMD EPYC).", "PBE0-D3(BJ) relaxations and vibrations, in the DFT code, 2 runs (26 to 32 atoms): 617 to 678 s each on 16 vCPUs (AMD EPYC).", "single points in four functionals, with PBE0's charges and bond orders, in the DFT code, 4 runs (26 to 32 atoms): 162 to 287 s each on 16 vCPUs (AMD EPYC).", "PBE0-D3(BJ) relaxations and vibrations, in the DFT code (6 atoms): 10 s on 4 vCPUs (AMD EPYC).", "single points in four functionals, with PBE0's charges and bond orders, in the DFT code (6 atoms): 17 s on 4 vCPUs (AMD EPYC).", "PBE0 single points without and with spin–orbit coupling, in the DFT code, 3 runs (32 atoms): 31 to 40 s each on 16 vCPUs (AMD EPYC).", "CCSD(T) in a triple-zeta basis, and MP2 in a quadruple-zeta one, in the DFT code, 4 runs (26 to 32 atoms): 38 to 84 s each on one H200.", "PBE0 single points without and with spin–orbit coupling, in the DFT code (26 atoms): 34 s on 8 vCPUs (AMD EPYC).", "PBE0 single points without and with spin–orbit coupling, in the DFT code (6 atoms): 3 s on 4 vCPUs (AMD EPYC).", "CCSD(T) in a triple-zeta basis, and MP2 in a quadruple-zeta one, in the DFT code (6 atoms): 5 s on 4 vCPUs (AMD EPYC).", "search for the saddle point, with the learned potential OrbMol-v2 (32 atoms): 1,095 s on 4 vCPUs (AMD EPYC).", "PBE0-D3(BJ) saddle search and vibrations, in the DFT code (32 atoms): 1,532 s on 16 vCPUs (AMD EPYC).", "ωB97M-V saddle search, relaxations and vibrations, in the DFT code (32 atoms): 553 s on 32 vCPUs (AMD EPYC)."]}